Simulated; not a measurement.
{"property": "hyperfine couplings of a paramagnetic defect, as ESR and ENDOR would see them", "host": "α-Al₂O₃", "formula": "Al2O3", "defect": "C on a site of O next to Mg on a site of Al", "symbol": "C_O–Mg_Al", "charge": -1, "spin_S": "1", "method": "Every coupling is calculated by DFT, and not measured, in the plane-wave PAW program VASP 6.6.1 (a patched build), with the tensors as in Szász, Hornos, Marsman and Gali (Phys. Rev. B 88, 075202). Each is under its method's name: the screened hybrid HSE06; DD-PBE0, an unscreened hybrid with a share of 1/ε∞ = 0.322 of exact exchange (with ε∞ from r²SCAN in our DFT code); the meta-GGA r²SCAN; or the GGA PBEsol. With less exact exchange a trapped carrier tends to spread further. The cell has 190 sites, on r²SCAN's lattice from our DFT code, with the Γ point alone, a cutoff of 405 eV and the PAW files Al_GW, C, Mg_pv and O. The starting structure and the spin came from an earlier search over sites, shapes and spins, in r²SCAN and HSE06 in our DFT code. HSE06 relaxed it at that spin, aiming at forces under 0.05 eV/Å. Each method was then made self-consistent at that one structure and spin, from HSE06's orbitals. The contact term includes VASP's perturbative term for the core's polarisation at C and O, which VASP finds with a GGA's potential in every method. It leaves out the frozen core's polarisation at Al and Mg. The calculation is scalar-relativistic, with no spin–orbit coupling, and so has no g shift and no orbital term. It has no vibrations either. Nuclear spins, moments and abundances are from EasySpin's table, after Stone (IAEA INDC(NDS)-0658 and 0650).", "lab_check": "For nuclei other than transition-metal guests' own, the method passed its check against 73 measured couplings of 45 centres: HSE06's median error in a coupling's size was 7%, with 65 within 30%. DD-PBE0's was 7%, r²SCAN's 10% and PBEsol's 19%. HSE06's median error in 16 measured quadrupole couplings' sizes was 8%, and 58 of 71 centres had the point group of their source's model. Signs weren't checked, and many of the measured values were read from abstracts or from others' tables. Another 8 measured centres have no finished calculation.", "known_error": "In tests in HSE06 on a few centres, the largest coupling of the atom with the most spin changed by up to 7% in a cell twice as large (5 centres, in SiC, AlN, Si₃N₄ and HfO₂), by up to 3% with a higher cutoff and finer grids (9 centres), and by under 1% when relaxed further (10). In the first two of those tests, weaker couplings changed by up to 11% and 6%. All of those were at the Γ point. For five more centres in smaller cells of InGaZnO₄, In₂O₃ and ZnO, three of them at a mean-value point, the higher cutoff and finer grids changed none by over 4%. In narrower gaps the spin reaches further, and the errors are larger: for Se⁺ in Si, in PBEsol, 512 sites on a mesh changed the nearest Si's coupling by about 20%, and a weaker one by over a factor of two. Each PAW file was tested on a few small radicals or free ions, against all-electron X2C in PySCF in the same functional, with the coupling's operator by our own code. Each isotope below has VASP's error in a for the worst test with s-like spin, and for the worst with pure p or d spin, whose a comes from polarisation alone, where there was such a test. Those errors are percentages of the all-electron HSE06 value, and a positive one lies on the side away from zero. With p or d spin, much of r²SCAN's and PBEsol's difference from HSE06 in a is this error in the core's treatment, so b and the atoms' spins compare the functionals more fairly. The field gradients weren't tested in that way. Quadrupole couplings of B, Zn, Ga, Ge and In may be somewhat off. Searching 61 defects again, with three times the random moves, found a lower state at 7 of their 183 stable charges (4%).", "definitions": "Couplings are for H = S·A·I, with the state's whole spin S, and include the sign of the isotope's magnetic moment. The isotropic part a is the contact term. The axial part b is half of the dipolar principal value of largest size, so an axial tensor has a + 2b along its axis and a − b across it. At g = 2, 28.0 MHz splits a line by 1 mT. Vzz is the electric field gradient's principal value of largest size, and η is |Vxx − Vyy|/|Vzz|. In the methods other than HSE06, b and Vzz are from the principal values whose axes lie nearest to HSE06's. An atom's spin is the net spin, in electrons, of all the space that is nearer to it than to any other atom, so a vacancy's is shared among its neighbours. The parts by angular momentum are those within its PAW sphere, which misses much of a diffuse orbital and can take in some of a neighbour's. Places are in Å from the defect's middle. They and the axes are in the Cartesian frame of the primitive cell below. A small v is a vacancy.", "notes": ["The quadrupole coupling of Al may be somewhat too small, through its PAW file."], "structure_in_HSE06": {"in_words": "One C lies on a 4-fold site of O, with 3 Al at 1.90 to 2.07 Å and 1 Mg at 2.20 Å. One Mg lies on a 6-fold site of Al, with 5 O at 1.93 to 2.17 Å and 1 C at 2.20 Å. Those two atoms are 2.20 Å apart.", "atoms_as_element_x_y_z_spin": ["C -0.41 0.69 0.75 1.48", "Mg 0.41 -0.69 -0.75 0.06", "Al -2.04 0.68 -0.24 0.01", "Al 0.52 2.14 1.63 0.05", "O 1.22 -2.27 -1.51 0.00", "O -1.36 -0.55 -1.58 0.01", "O 1.43 0.81 -1.50 0.02", "Al 0.51 -0.65 2.03 0.06", "O -0.28 -1.96 0.75 0.06", "O 1.96 -0.65 0.77 0.03"]}, "spin_on_all_atoms_by_element": {"HSE06": {"Al": 0.14, "C": 1.48, "Mg": 0.06, "O": 0.33}, "DD-PBE0": {"Al": 0.14, "C": 1.49, "Mg": 0.06, "O": 0.32}, "r²SCAN": {"Al": 0.12, "C": 1.48, "Mg": 0.05, "O": 0.35}, "PBEsol": {"Al": 0.14, "C": 1.4, "Mg": 0.06, "O": 0.4}}, "isotopes": {"¹³C": {"I": "1/2", "γ/2π_MHz/T": 10.708, "natural_abundance_percent": 1.07, "tests_on_radicals": {"with s-like spin": {"all_electron_a_in_HSE06_MHz": 288, "VASP's_error_percent": {"HSE06": 1, "r²SCAN": 9, "PBEsol": 5}}, "with pure p spin": {"all_electron_a_in_HSE06_MHz": 83.2, "VASP's_error_percent": {"HSE06": 5, "r²SCAN": 40, "PBEsol": 19}}, "VASP's_error_in_b_in_HSE06_percent": 3}}, "²⁵Mg": {"I": "5/2", "γ/2π_MHz/T": -2.608, "Q_barn": 0.199, "natural_abundance_percent": 10.0, "tests_on_radicals": {"with s-like spin": {"all_electron_a_in_HSE06_MHz": -177, "VASP's_error_percent": {"HSE06": 0, "r²SCAN": -6, "PBEsol": 0}}, "VASP's_error_in_b_in_HSE06_percent": 1}}, "²⁷Al": {"I": "5/2", "γ/2π_MHz/T": 11.103, "Q_barn": 0.1466, "natural_abundance_percent": 100.0, "tests_on_radicals": {"with s-like spin": {"all_electron_a_in_HSE06_MHz": 640, "VASP's_error_percent": {"HSE06": -1, "r²SCAN": -5, "PBEsol": 0}}, "with pure p spin": {"all_electron_a_in_HSE06_MHz": -118, "VASP's_error_percent": {"HSE06": 4, "r²SCAN": 11, "PBEsol": -4}}, "VASP's_error_in_b_in_HSE06_percent": 0}}, "¹⁷O": {"I": "5/2", "γ/2π_MHz/T": -5.774, "Q_barn": -0.0256, "natural_abundance_percent": 0.038, "tests_on_radicals": {"with s-like spin": {"all_electron_a_in_HSE06_MHz": -275, "VASP's_error_percent": {"HSE06": 3, "r²SCAN": 15, "PBEsol": 6}}, "with pure p spin": {"all_electron_a_in_HSE06_MHz": -58.8, "VASP's_error_percent": {"HSE06": 5, "r²SCAN": 69, "PBEsol": 19}}, "VASP's_error_in_b_in_HSE06_percent": 2}}}, "about_the_shells": "No symmetry was imposed on the runs. The approximate point group has those of the crystal's operations that keep the nearby atoms within 0.07 Å (0.2 Å in a flexible network, if its bonds match), and the main spins and their couplings within 15%, in HSE06 or on a mesh if one was run. Spins and tensors are averaged over it, since the supercell and its k-point often have less symmetry than the defect. Where they split like nuclei by more than that, the group found is too low. A shell is the nuclei of one element that lie about as far from the defect's middle and whose principal values match within about 5% of the largest, by symmetry or by chance. Its values are their mean, and its place, neighbours and axis are those of one of them. Only the defect's own atoms, those with the most spin and the most strongly coupled are given, and none that lies nearly as close to the defect's image in the next cell. The values are for one frozen structure, whose spin can be gathered on fewer atoms than ESR finds. A real centre that hops or tunnels between like distortions shows their average, and one on another of the host's sites may differ.", "approximate_point_group": "C1", "shells": [{"nucleus": "¹³C", "count": 1, "role": "the defect's own and the one with the most spin in HSE06", "place_Å": "-0.41 0.69 0.75", "neighbours": "3 Al at 1.90 to 2.07 Å and 1 Mg at 2.20 Å", "spin_on_each_atom": {"HSE06": 1.476, "DD-PBE0": 1.49, "r²SCAN": 1.476, "PBEsol": 1.403}, "spin_in_its_sphere_in_HSE06": {"s": 0.033, "p": 0.771}, "isotropic_a_MHz": {"r²SCAN": 74.1}, "core's_part_of_a_in_HSE06_MHz": -79.4, "axial_b_MHz": {"HSE06": -35.5, "DD-PBE0": -35.7, "r²SCAN": -35.9, "PBEsol": -33.2}, "principal_values_in_HSE06_MHz": [59.9, 52.4, -50.3], "axis_of_b_in_HSE06": "0.76 0.21 0.61"}, {"nucleus": "²⁵Mg", "count": 1, "role": "the defect's own", "place_Å": "0.41 -0.69 -0.75", "from_the_nearest_atom_with_the_most_spin_Å": 2.2, "neighbours": "5 O at 1.93 to 2.17 Å and 1 C at 2.20 Å", "spin_on_each_atom": {"HSE06": 0.057, "DD-PBE0": 0.058, "r²SCAN": 0.054, "PBEsol": 0.056}, "spin_in_its_sphere_in_HSE06": {"s": 0.006, "p": 0.01, "d": 0.007}, "isotropic_a_MHz": {"HSE06": -6.46, "DD-PBE0": -6.49, "r²SCAN": -5.88, "PBEsol": -6.63}, "axial_b_MHz": {"HSE06": -1.31, "DD-PBE0": -1.32, "r²SCAN": -1.32, "PBEsol": -1.23}, "principal_values_in_HSE06_MHz": [-9.08, -5.16, -5.12], "axis_of_b_in_HSE06": "-0.31 0.67 0.67", "quadrupole_coupling_eQVzz/h_MHz": {"HSE06": 5.33, "DD-PBE0": 5.32, "r²SCAN": 5.39, "PBEsol": 4.94}, "η_in_HSE06": 0.36}, {"nucleus": "²⁷Al", "count": 1, "place_Å": "0.51 -0.65 2.03", "from_the_nearest_atom_with_the_most_spin_Å": 2.07, "neighbours": "5 O at 1.85 to 1.99 Å and 1 C at 2.07 Å", "spin_on_each_atom": {"HSE06": 0.063, "DD-PBE0": 0.064, "r²SCAN": 0.059, "PBEsol": 0.061}, "spin_in_its_sphere_in_HSE06": {"s": 0.009, "p": 0.021, "d": 0.014}, "isotropic_a_MHz": {"HSE06": 38.4, "DD-PBE0": 38.8, "r²SCAN": 35.6, "PBEsol": 39.7}, "axial_b_MHz": {"HSE06": 6.27, "DD-PBE0": 6.35, "r²SCAN": 5.98, "PBEsol": 5.91}, "principal_values_in_HSE06_MHz": [51.0, 32.3, 32.0], "axis_of_b_in_HSE06": "0.50 -0.61 0.61", "quadrupole_coupling_eQVzz/h_MHz": {"HSE06": -3.66, "DD-PBE0": -3.63, "r²SCAN": -3.73, "PBEsol": -3.93}, "η_in_HSE06": 0.62}, {"nucleus": "²⁷Al", "count": 1, "place_Å": "0.52 2.14 1.63", "from_the_nearest_atom_with_the_most_spin_Å": 1.93, "neighbours": "5 O at 1.85 to 2.00 Å and 1 C at 1.93 Å", "spin_on_each_atom": {"HSE06": 0.051, "DD-PBE0": 0.051, "r²SCAN": 0.045, "PBEsol": 0.051}, "spin_in_its_sphere_in_HSE06": {"s": 0.006, "p": 0.015, "d": 0.013}, "isotropic_a_MHz": {"HSE06": 25.5, "DD-PBE0": 26.0, "r²SCAN": 20.1, "PBEsol": 24.1}, "axial_b_MHz": {"HSE06": 5.15, "DD-PBE0": 5.21, "r²SCAN": 4.82, "PBEsol": 4.84}, "principal_values_in_HSE06_MHz": [35.8, 20.9, 19.7], "axis_of_b_in_HSE06": "0.56 0.60 0.57", "quadrupole_coupling_eQVzz/h_MHz": {"HSE06": -10.1, "DD-PBE0": -10.1, "r²SCAN": -10.1, "PBEsol": -10.1}, "η_in_HSE06": 0.21}, {"nucleus": "²⁷Al", "count": 1, "place_Å": "-2.04 0.68 -0.24", "from_the_nearest_atom_with_the_most_spin_Å": 1.9, "neighbours": "5 O at 1.87 to 2.01 Å and 1 C at 1.90 Å", "spin_on_each_atom": {"HSE06": 0.013, "DD-PBE0": 0.012, "r²SCAN": 0.007, "PBEsol": 0.015}, "spin_in_its_sphere_in_HSE06": {"s": -0.006, "p": -0.004, "d": 0.007}, "isotropic_a_MHz": {"HSE06": -26.5, "DD-PBE0": -27.4, "r²SCAN": -31.7, "PBEsol": -24.7}, "axial_b_MHz": {"HSE06": 1.39, "DD-PBE0": 1.38, "r²SCAN": 1.17, "PBEsol": 1.37}, "principal_values_in_HSE06_MHz": [-28.5, -27.3, -23.7], "axis_of_b_in_HSE06": "0.55 0.31 0.78", "quadrupole_coupling_eQVzz/h_MHz": {"HSE06": -13.9, "DD-PBE0": -14.0, "r²SCAN": -13.8, "PBEsol": -13.6}, "η_in_HSE06": 0.1}, {"nucleus": "¹⁷O", "count": 1, "place_Å": "-0.28 -1.96 0.75", "from_the_nearest_atom_with_the_most_spin_Å": 2.65, "neighbours": "3 Al at 1.81 to 1.99 Å and 1 Mg at 2.08 Å", "spin_on_each_atom": {"HSE06": 0.056, "DD-PBE0": 0.054, "r²SCAN": 0.059, "PBEsol": 0.065}, "spin_in_its_sphere_in_HSE06": {"s": 0.004, "p": 0.044}, "isotropic_a_MHz": {"HSE06": -16.2, "DD-PBE0": -16.6, "r²SCAN": -17.5, "PBEsol": -14.2}, "core's_part_of_a_in_HSE06_MHz": 3.56, "axial_b_MHz": {"HSE06": -4.82, "DD-PBE0": -4.69, "r²SCAN": -5.13, "PBEsol": -5.33}, "principal_values_in_HSE06_MHz": [-25.8, -11.4, -11.3], "axis_of_b_in_HSE06": "0.03 1.00 -0.08", "quadrupole_coupling_eQVzz/h_MHz": {"HSE06": 2.62, "DD-PBE0": 2.63, "r²SCAN": 2.48, "PBEsol": 2.41}, "η_in_HSE06": 0.74}, {"nucleus": "¹⁷O", "count": 1, "place_Å": "-1.19 -0.77 2.87", "from_the_nearest_atom_with_the_most_spin_Å": 2.69, "neighbours": "4 Al at 1.85 to 1.97 Å", "spin_on_each_atom": {"HSE06": 0.043, "DD-PBE0": 0.042, "r²SCAN": 0.044, "PBEsol": 0.049}, "spin_in_its_sphere_in_HSE06": {"s": 0.003, "p": 0.029}, "isotropic_a_MHz": {"HSE06": -14.7, "DD-PBE0": -14.9, "r²SCAN": -15.8, "PBEsol": -13.9}, "core's_part_of_a_in_HSE06_MHz": 2.35, "axial_b_MHz": {"HSE06": -3.37, "DD-PBE0": -3.31, "r²SCAN": -3.58, "PBEsol": -3.67}, "principal_values_in_HSE06_MHz": [-21.4, -11.4, -11.2], "axis_of_b_in_HSE06": "-0.29 -0.57 0.77", "quadrupole_coupling_eQVzz/h_MHz": {"HSE06": 2.2, "DD-PBE0": 2.2, "r²SCAN": 2.09, "PBEsol": 2.05}, "η_in_HSE06": 0.4}, {"nucleus": "¹⁷O", "count": 1, "place_Å": "-1.00 2.12 2.92", "from_the_nearest_atom_with_the_most_spin_Å": 2.66, "neighbours": "4 Al at 1.85 to 2.00 Å", "spin_on_each_atom": {"HSE06": 0.043, "DD-PBE0": 0.041, "r²SCAN": 0.045, "PBEsol": 0.051}, "spin_in_its_sphere_in_HSE06": {"s": 0.003, "p": 0.032}, "isotropic_a_MHz": {"HSE06": -10.1, "DD-PBE0": -10.3, "r²SCAN": -11.1, "PBEsol": -9.07}, "core's_part_of_a_in_HSE06_MHz": 2.67, "axial_b_MHz": {"HSE06": -3.62, "DD-PBE0": -3.52, "r²SCAN": -3.94, "PBEsol": -4.1}, "principal_values_in_HSE06_MHz": [-17.3, -6.56, -6.35], "axis_of_b_in_HSE06": "-0.19 0.55 0.81", "quadrupole_coupling_eQVzz/h_MHz": {"HSE06": 2.65, "DD-PBE0": 2.68, "r²SCAN": 2.51, "PBEsol": 2.37}, "η_in_HSE06": 0.33}], "zero_field_splitting": {"about": "It's for H = D(Sz² − S(S+1)/3) + E(Sx² − Sy²), and has only the electrons' magnetic dipole interaction, in one spin-polarised determinant. That leaves out spin–orbit coupling, which matters beside heavier atoms, or where two spins share one atom or a diatomic. It isn't corrected for spin contamination, which can change it by tens of per cent. A D or an E under about 150 MHz can be wholly the supercell's, and where E is near D/3, D's sign means little. Unless symmetry makes it zero, a small E beside a large D is rough, and is given only as a bound. It missed its check against 8 measured centres in diamond, SiC and h-BN: HSE06's median error in D's size was 42%, with 6 too large, and PBEsol's was 23%.", "D_MHz": {"HSE06": 21901, "DD-PBE0": 22306, "r²SCAN": 22952, "PBEsol": 19445}, "size_of_E_MHz": {"HSE06": "under 290", "DD-PBE0": "under 290", "r²SCAN": "under 320", "PBEsol": "under 270"}, "axis_in_HSE06": "0.76 0.22 0.61"}, "agreement_between_methods": {"about": "Each is against HSE06. The overlap is 1 − Σ|s − s′|/Σ(|s| + |s′|) over all atoms, and is 1 where their spins are the same. The counts and the mean are over the shells above that have a principal value of 5 MHz or more in HSE06, and the mean is of the changes' sizes, in the principal value whose axis lies nearest to that of HSE06's largest.", "DD-PBE0": {"overlap_of_the_atoms'_spins": 0.99, "shells_with_the_same_sign_of_a": "8 of 8", "same_strongest_shell": true, "mean_change_in_the_largest_principal_value_percent": 1}, "r²SCAN": {"overlap_of_the_atoms'_spins": 0.99, "shells_with_the_same_sign_of_a": "8 of 8", "same_strongest_shell": true, "mean_change_in_the_largest_principal_value_percent": 20}, "PBEsol": {"overlap_of_the_atoms'_spins": 0.96, "shells_with_the_same_sign_of_a": "8 of 8", "same_strongest_shell": true, "mean_change_in_the_largest_principal_value_percent": 3}}, "host_crystal": {"space_group": "R-3c", "primitive_cell_Å": ["-4.7596 0.0000 0.0000", "2.3798 -4.1219 0.0000", "-2.3798 1.3740 4.3321"], "supercell_matrix": [[-2, -3, -1], [0, 2, -1], [3, 0, -1]], "nearest_image_Å": 12.7}, "run_times": ["a rough start in PBEsol or PBEsol+U, an HSE06 relaxation, and the couplings in HSE06 and then in the three other methods, in VASP (190 atoms): 2,494 s on 16 vCPUs (Intel Xeon)."]}